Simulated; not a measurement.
{"formula": "SnSb2Te4", "space_group": "R-3m", "property": "refractive index and optical absorption", "method": {"name": "r²SCAN with spin–orbit coupling, by independent particles, with the shift that would give HSE06's gap without the coupling, and without excitons, local fields or phonons", "program": "dft"}, "notes": ["Optical spectrum by independent particles, in the DFT code with r²SCAN and spin–orbit coupling, on the structure that r²SCAN+rVV10 relaxed, without excitons, local fields or phonons. Each transition is smeared by 0.1 eV, which limits how well an onset is placed.", "The remaining notes are on the crystal's structure and ground state.", "Without spin–orbit coupling, a narrow gap in r²SCAN+rVV10 of a compound of Sb, Te, Hg or Tl can be too wide as well as too narrow.", "With spin–orbit coupling a gap in r²SCAN+rVV10 is usually too narrow, so it needn't be nearer the real one than the gap without."], "caution": "Some of these results are doubtful; see the notes after them.", "structure": {"cell": {"a": 4.337, "c": 41.914}, "sites": [["Sn", "3a", 0, 0, 0], ["Sb", "6c", 0, 0, 0.4254], ["Te", "6c", 0, 0, 0.1317], ["Te", "6c", 0, 0, 0.2884]], "relaxed_in": "r²SCAN+rVV10", "starting_structure": "a calculated one from the Materials Project"}, "values": {"refractive_index_at_589_nm": null, "onset_of_direct_absorption_at_1_per_μm_eV": null}, "ground_state": {"method": "r²SCAN+rVV10", "program": "dft", "energy_above_hull_meV_per_atom": 1, "magnetic_order": "none"}, "notes_on_the_results": {"notes": ["Since the unshifted direct gap with the coupling is so narrow, none of the figures in these notes is given as a value.", "Every transition is moved up by 0.09 eV, which without the coupling would make the least direct gap 0.46 eV, as in HSE06. The coupling narrows r²SCAN's least direct gap by 0.36 eV, to 0.01 eV, which the shift makes 0.10 eV. The band gap is taken as 0.10 eV too, since the change in r²SCAN's would leave the one in HSE06 at 0.11 eV, above that direct gap.", "Averaged over polarisations, absorption reaches 1 per μm (10⁴ cm⁻¹) at 0.10 eV, which is at the band gap of 0.10 eV, and 10 per μm at 0.10 eV. At 589 nm (2.10 eV) it is 121 per μm.", "All polarisations reach 1 per μm together, at 0.10 eV.", "Up to 7 eV, the mean ε₂ has a peak of 64 at 1.5 eV.", "With the ions held, the mean permittivity is 3903.12 in the static limit, for a long-wave index of 62.47 and a birefringence of 58.317. At 589 nm the mean refractive index is 3.50 (3.27 across c and 3.98 along c), with a birefringence of 0.711. That photon's energy lies above the direct gap, so the index there is the real part of a complex one, and can change fast with the wavelength. The mean index doesn't rise from 656 nm to 486, where it is 4.55 and 2.70, so it has no Abbe number.", "Sunlight (AM1.5G) offers 69.0 mA/cm² above the band gap of 0.10 eV, of which a film 500 nm thick on a mirror, with no reflection at its front, absorbs 69.0. With only the radiative loss of a perfect absorber with that gap, the film's efficiency would be 0.2%.", "Without the coupling, by the same functional and shift, absorption would reach 1 per μm at 0.69 eV, which is 0.23 eV above its band gap of 0.46 eV; the spread between polarisations would be 0.17 eV; at 589 nm the absorption would be 105 per μm and the index 4.26; the film's efficiency would be 11.9%.", "Local fields would lower the index and the absorption most for light polarised perpendicular to its layers. The shift exceeds the unshifted direct gap with the coupling, so the strength of the absorption near the edge is uncertain. With the coupling the unshifted direct gap is under 0.15 eV. In this sum one k-point at so narrow a gap stands for its whole cell of the mesh, or is missed, so the absorption near the edge and the permittivity can be out several times over."], "on_the_method": {"known_error": "Our tests don't cover a spectrum that fails its checks."}}, "run_times": {"this_property": ["r²SCAN single point, 2 runs (7 atoms): 2 s (49 k-points) and 10 s (196 k-points) on 4 vCPUs.", "r²SCAN single point with band energies, 3 runs (7 atoms, 98 k-points): from 10 s (bands at 90 k-points) to 16 s (bands at 54 k-points) on 4 vCPUs, summing to 41 s.", "HSE06 single point with band energies (7 atoms, 100 k-points, bands at 7 k-points): 2.8 min on 16 vCPUs (AMD EPYC).", "r²SCAN+SOC single point with band energies (7 atoms, 100 k-points, with a search for the band edges): 83 s on 16 vCPUs (AMD EPYC).", "r²SCAN+SOC ground state and band symmetries (7 atoms, 6×6×6 k-mesh): 32 s on 16 vCPUs (AMD EPYC).", "r²SCAN+SOC single point with independent-particle optics (7 atoms, 196 k-points, 1,568-point k-mesh for the optics, 80 empty bands): 11 min on 16 vCPUs (AMD EPYC).", "r²SCAN single point with independent-particle optics (7 atoms, 196 k-points, 1,568-point k-mesh for the optics, 40 empty bands): 29 s on 16 vCPUs (AMD EPYC).", "r²SCAN single point with independent-particle optics (7 atoms, 128 k-points, 40 empty bands): 3.9 min on 4 vCPUs (AMD EPYC).", "Together these used 4.7 vCPU-hours."]}}